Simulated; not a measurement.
{"material": "amorphous Ca₀.₆La₀.₄O₁.₂ on Si", "family": "amorphous insulators on silicon, germanium and other cubic channels", "design": {"channel": "Si", "host": "Ca", "guest": "La", "share": 0.4, "nitrogen": 0}, "what": "one periodic stack of amorphous Ca₀.₆La₀.₄O₁.₂ and Si(001), with two interfaces", "formula": "Ca30La20O76Si88", "method": "A stack is periodic, with two abrupt interfaces on Si(001), and has no native oxide, interlayer, hydrogen or fixed charge. The insulator has just enough extra anions to take the electrons of the faces' cut bonds. The insulator was melted and quenched between the faces by the learned potential PET-MAD, with every mass set to 25 u, under restraints that keep the channel whole, its back bonds free of anions, the anions apart and the film unpolarised. Then r²SCAN relaxed it for up to about eight steps at one k-point, with the channel's inner planes held, and lined up the two sides by the potentials at their atoms. The insulator's edges are medians over 6 cells of the glass alone, which PET-MAD quenched and r²SCAN relaxed. They are from PBE0 with 1/ε∞ of exact exchange, in one snapshot of PET-MAD's zero-point and 300 K vibrations. The channel's edges are HSE06's at r²SCAN's lattice, with the valence edge raised as spin–orbit coupling raises r²SCAN's. The code is our DFT code, but for the channel's lattice and spin–orbit shift and the glass's ε∞, which are VASP's.", "check_against_measurements": {"summary": "This method failed its check, against internal photoemission from one group on 12 channels and photoemission from seven groups on silicon. Between channels, a change in the insulator's conduction edge over the channel's valence edge was 0.68 eV off (root mean square), where 0.5 was allowed and predicting no change gives 0.70. A change of insulator was 0.69 eV off for electrons, against 0.64, and 0.87 for holes, against 0.92. Without silica, both were about twice as far off as predicting no change. Against internal photoemission, the conduction edges of insulators other than silica lay 0.5 eV too low on silicon, on average, and 0.5 eV too high on germanium. Barriers for holes were 0.7 eV too high on average, and Al₂O₃'s and HfO₂'s on silicon 0.9 to 2.3 eV too high. Nine of the alloy channels weren't compared, SiGe among them. The channel's gap, which the barrier for electrons subtracts, is unchecked, as are the density, the permittivity and the bonds.", "properties": {}}, "caveats": ["The potential feels no long-range field, and it sets where the ions near the interface end up, and so the interface's dipole. Melting eight pairs again in r²SCAN moved their mean barriers by up to 0.7 eV, and the standard errors leave that out.", "A stack has a gap if r²SCAN gives it over 0.3 eV at its one k-point. The others are averaged in, and the mean is unsound if they are the majority.", "By our own rule, a cell is partly crystallised if its cations' strongest Bragg peak is over half a perfect crystal's. Glassy ones have 0.15 to 0.4 of it, and some lie between.", "The hybrid's gaps of these glasses can miss those of real films by about 2 eV either way. Silica's is 9.9 eV against a measured 8.9 (Afanas'ev and Stesmans, 2000)."], "this_stack": {"electron_barrier_ev": 1.077, "hole_barrier_ev": 2.489, "r2scan_gap_at_one_k_point_ev": 1.222}, "mean_of_all_stacks": {"electron_barrier_ev": 1.303, "hole_barrier_ev": 2.262, "percent_with_a_gap": 100.0}, "partly_crystallised": false, "strongest_bragg_peak_of_the_cations": 0.26, "mean_atom_of_the_channel_faces": {"bonds_to_insulator_anions": 2.0, "bonds_to_insulator_cations": 0.0, "bonds_along_the_face": 0.0, "share_with_under_four_bonds": 0.0}, "largest_force_left_ev_angstrom": 0.068, "quench_ps": 13.8, "structure_from_learned_potential": {"lattice_angstrom": [[10.88, 0.0, 0.0], [0.0, 10.88, 0.0], [0.0, 0.0, 33.72]], "sites_fractional": [["Si", 0.0136, 0.0229, 0.405], ["Si", 0.2333, 0.2272, 0.4023], ["Si", 0.9825, 0.4846, 0.406], ["Si", 0.2684, 0.7799, 0.4071], ["Si", 0.4828, 0.9803, 0.4046], ["Si", 0.7643, 0.2797, 0.4037], ["Si", 0.5148, 0.5197, 0.4061], ["Si", 0.722, 0.7297, 0.403], ["Si", 0.1254, 0.3772, 0.3651], ["Si", 0.3763, 0.1208, 0.3631], ["Si", 0.1233, 0.8784, 0.3648], ["Si", 0.3718, 0.6296, 0.3666], ["Si", 0.6222, 0.3826, 0.3634], ["Si", 0.8687, 0.1278, 0.3652], ["Si", 0.6189, 0.8721, 0.3629], ["Si", 0.8725, 0.624, 0.3645], ["Si", 0.9992, 0.2506, 0.3238], ["Si", 0.2486, 0.9996, 0.3225], ["Si", 0.9994, 0.7502, 0.3242], ["Si", 0.2506, 0.5021, 0.3246], ["Si", 0.5001, 0.2507, 0.3237], ["Si", 0.7482, 0.9991, 0.324], ["Si", 0.4961, 0.7474, 0.3228], ["Si", 0.7504, 0.5011, 0.3223], ["Si", 0.125, 0.125, 0.2823], ["Si", 0.375, 0.375, 0.2823], ["Si", 0.125, 0.625, 0.2823], ["Si", 0.375, 0.875, 0.2823], ["Si", 0.625, 0.125, 0.2823], ["Si", 0.875, 0.375, 0.2823], ["Si", 0.625, 0.625, 0.2823], ["Si", 0.875, 0.875, 0.2823], ["Si", 0.0, 0.0, 0.242], ["Si", 0.25, 0.25, 0.242], ["Si", 0.0, 0.5, 0.242], ["Si", 0.25, 0.75, 0.242], ["Si", 0.5, 0.0, 0.242], ["Si", 0.75, 0.25, 0.242], ["Si", 0.5, 0.5, 0.242], ["Si", 0.75, 0.75, 0.242], ["Si", 0.125, 0.375, 0.2017], ["Si", 0.375, 0.125, 0.2017], ["Si", 0.125, 0.875, 0.2017], ["Si", 0.375, 0.625, 0.2017], ["Si", 0.625, 0.375, 0.2017], ["Si", 0.875, 0.125, 0.2017], ["Si", 0.625, 0.875, 0.2017], ["Si", 0.875, 0.625, 0.2017], ["Si", 0.0, 0.25, 0.1613], ["Si", 0.25, 0.0, 0.1613], ["Si", 0.0, 0.75, 0.1613], ["Si", 0.25, 0.5, 0.1613], ["Si", 0.5, 0.25, 0.1613], ["Si", 0.75, 0.0, 0.1613], ["Si", 0.5, 0.75, 0.1613], ["Si", 0.75, 0.5, 0.1613], ["Si", 0.125, 0.125, 0.121], ["Si", 0.375, 0.375, 0.121], ["Si", 0.125, 0.625, 0.121], ["Si", 0.375, 0.875, 0.121], ["Si", 0.625, 0.125, 0.121], ["Si", 0.875, 0.375, 0.121], ["Si", 0.625, 0.625, 0.121], ["Si", 0.875, 0.875, 0.121], ["Si", 0.0017, 0.9969, 0.0788], ["Si", 0.2519, 0.2475, 0.0794], ["Si", 0.0017, 0.4987, 0.0806], ["Si", 0.2523, 0.7471, 0.0812], ["Si", 0.4998, 0.9981, 0.0811], ["Si", 0.7531, 0.2473, 0.0796], ["Si", 0.5016, 0.4982, 0.0792], ["Si", 0.752, 0.7478, 0.0789], ["Si", 0.1229, 0.3705, 0.0395], ["Si", 0.3758, 0.1186, 0.0391], ["Si", 0.1308, 0.8683, 0.0395], ["Si", 0.3733, 0.6232, 0.0392], ["Si", 0.6294, 0.3733, 0.0382], ["Si", 0.8743, 0.1185, 0.0373], ["Si", 0.6167, 0.8683, 0.04], ["Si", 0.8864, 0.6273, 0.0384], ["Si", 0.9817, 0.2667, 0.9975], ["Si", 0.2658, 0.9774, 0.9981], ["Si", 0.0366, 0.726, 0.9959], ["Si", 0.2333, 0.5095, 1.0], ["Si", 0.5243, 0.2194, 0.0001], ["Si", 0.7248, 0.0035, 0.9999], ["Si", 0.472, 0.769, 0.9972], ["Si", 0.7798, 0.4843, 0.9999], ["Ca", 0.8607, 0.3589, 0.4876], ["O", 0.2641, 0.0317, 0.519], ["La", 0.2454, 0.2169, 0.9195], ["O", 0.1693, 0.0702, 0.8723], ["O", 0.1335, 0.6322, 0.6755], ["O", 0.9227, 0.6045, 0.7755], ["La", 0.7456, 0.0455, 0.4825], ["Ca", 0.9648, 0.6414, 0.6351], ["O", 0.9656, 0.8669, 0.6156], ["O", 0.7759, 0.9344, 0.9612], ["O", 0.0237, 0.2273, 0.9529], ["O", 0.6291, 0.8739, 0.678], ["O", 0.6494, 0.3602, 0.6126], ["O", 0.2173, 0.5957, 0.5358], ["O", 0.6383, 0.3909, 0.8867], ["Ca", 0.2072, 0.9425, 0.7302], ["O", 0.808, 0.1376, 0.899], ["O", 0.5478, 0.0415, 0.4423], ["La", 0.2613, 0.4574, 0.4849], ["O", 0.2922, 0.4475, 0.9606], ["O", 0.8972, 0.5489, 0.88], ["Ca", 0.6765, 0.1805, 0.5785], ["O", 0.4138, 0.5547, 0.8879], ["O", 0.4274, 0.2616, 0.7895], ["O", 0.1666, 0.1702, 0.5992], ["O", 0.8749, 0.3714, 0.9867], ["O", 0.5037, 0.0586, 0.5984], ["Ca", 0.4868, 0.4189, 0.6491], ["La", 0.1324, 0.8512, 0.8554], ["Ca", 0.2591, 0.3096, 0.7537], ["O", 0.4501, 0.6209, 0.6405], ["Ca", 0.2914, 0.7063, 0.7909], ["La", 0.0562, 0.178, 0.8238], ["O", 0.1675, 0.1169, 0.7645], ["La", 0.9524, 0.0108, 0.9313], ["Ca", 0.4373, 0.9285, 0.646], ["O", 0.713, 0.2476, 0.4478], ["O", 0.1204, 0.1288, 0.4143], ["Ca", 0.6503, 0.6786, 0.4915], ["O", 0.62, 0.6251, 0.4202], ["O", 0.7583, 0.2519, 0.7305], ["O", 0.8309, 0.1555, 0.6266], ["Ca", 0.1261, 0.1476, 0.4844], ["La", 0.465, 0.395, 0.8403], ["O", 0.9554, 0.9621, 0.7098], ["O", 0.6741, 0.7307, 0.8718], ["O", 0.366, 0.3181, 0.6932], ["O", 0.3156, 0.8487, 0.5861], ["O", 0.6326, 0.4411, 0.7935], ["O", 0.2028, 0.7399, 0.4483], ["O", 0.7382, 0.5378, 0.9571], ["Ca", 0.8271, 0.7105, 0.9191], ["O", 0.7945, 0.5404, 0.5138], ["O", 0.7666, 0.6875, 0.6058], ["O", 0.1691, 0.6448, 0.8506], ["O", 0.628, 0.1147, 0.9848], ["La", 0.7275, 0.9184, 0.8434], ["O", 0.4198, 0.2177, 0.8761], ["Ca", 0.3706, 0.6486, 0.5803], ["La", 0.4993, 0.926, 0.5409], ["La", 0.5235, 0.4878, 0.9407], ["La", 0.3453, 0.1773, 0.5621], ["O", 0.3743, 0.8074, 0.7362], ["O", 0.0153, 0.7621, 0.5196], ["La", 0.0324, 0.4989, 0.825], ["O", 0.1344, 0.614, 0.9817], ["O", 0.9936, 0.7861, 0.9547], ["Ca", 0.7343, 0.5679, 0.7461], ["La", 0.0503, 0.5048, 0.7217], ["La", 0.8246, 0.9655, 0.6555], ["O", 0.9751, 0.9833, 0.45], ["O", 0.023, 0.5388, 0.4486], ["O", 0.1989, 0.0339, 0.9598], ["O", 0.1169, 0.8328, 0.7869], ["O", 0.5555, 0.9801, 0.8774], ["O", 0.2514, 0.5329, 0.755], ["O", 0.4632, 0.456, 0.4457], ["O", 0.3468, 0.8505, 0.8414], ["O", 0.2584, 0.0084, 0.6687], ["O", 0.8395, 0.185, 0.5281], ["Ca", 0.7289, 0.5591, 0.8412], ["O", 0.8789, 0.3753, 0.4165], ["Ca", 0.2069, 0.2122, 0.6643], ["La", 0.8073, 0.3482, 0.6657], ["O", 0.7166, 0.7738, 0.7747], ["Ca", 0.2096, 0.5417, 0.9054], ["Ca", 0.9748, 0.1639, 0.7342], ["O", 0.4759, 0.2674, 0.9574], ["Ca", 0.5695, 0.8835, 0.744], ["O", 0.0713, 0.3377, 0.5108], ["Ca", 0.5407, 0.3331, 0.7356], ["Ca", 0.6485, 0.6678, 0.6587], ["Ca", 0.7441, 0.5074, 0.5765], ["Ca", 0.9806, 0.7534, 0.4541], ["O", 0.0618, 0.3416, 0.7773], ["O", 0.9391, 0.4608, 0.5927], ["O", 0.8872, 0.0614, 0.7956], ["O", 0.2808, 0.2586, 0.4468], ["Ca", 0.154, 0.9534, 0.6151], ["O", 0.3721, 0.8766, 0.984], ["O", 0.7012, 0.8785, 0.5238], ["La", 0.7344, 0.2189, 0.7972], ["O", 0.858, 0.559, 0.6873], ["La", 0.2208, 0.8068, 0.5172], ["La", 0.9197, 0.8346, 0.7634], ["La", 0.4116, 0.0545, 0.829], ["Ca", 0.4958, 0.2441, 0.4688], ["Ca", 0.5977, 0.1504, 0.9119], ["O", 0.026, 0.305, 0.688], ["O", 0.5705, 0.1233, 0.5197], ["Ca", 0.0126, 0.545, 0.5337], ["O", 0.143, 0.3577, 0.8774], ["O", 0.6151, 0.4796, 0.6964], ["Ca", 0.3252, 0.6364, 0.6974], ["O", 0.3798, 0.3374, 0.5224], ["O", 0.5165, 0.7077, 0.9562], ["O", 0.3766, 0.8803, 0.4193], ["O", 0.4665, 0.7228, 0.524], ["O", 0.5999, 0.0337, 0.7951], ["Ca", 0.4811, 0.7797, 0.8903], ["La", 0.8581, 0.3498, 0.9048], ["Ca", 0.9851, 0.2576, 0.5764], ["O", 0.9213, 0.8792, 0.8777], ["O", 0.7747, 0.7861, 0.444], ["O", 0.8812, 0.319, 0.8367], ["Ca", 0.8574, 0.8097, 0.561]]}, "structure_after_r2scan": {"lattice_angstrom": [[10.88, 0.0, 0.0], [0.0, 10.88, 0.0], [0.0, 0.0, 33.72]], "sites_fractional": [["Si", 0.0153, 0.0236, 0.4041], ["Si", 0.2331, 0.2283, 0.402], ["Si", 0.9855, 0.4851, 0.4046], ["Si", 0.2714, 0.7809, 0.4064], ["Si", 0.4849, 0.981, 0.4037], ["Si", 0.7671, 0.281, 0.4031], ["Si", 0.5181, 0.5209, 0.406], ["Si", 0.7253, 0.7301, 0.4022], ["Si", 0.1275, 0.3778, 0.3643], ["Si", 0.3768, 0.1221, 0.3632], ["Si", 0.1252, 0.8788, 0.3646], ["Si", 0.3735, 0.6298, 0.3667], ["Si", 0.6235, 0.3829, 0.3633], ["Si", 0.8691, 0.1275, 0.3648], ["Si", 0.6207, 0.8721, 0.3625], ["Si", 0.8742, 0.6241, 0.3638], ["Si", 0.9998, 0.2508, 0.3235], ["Si", 0.2497, 0.0006, 0.3224], ["Si", 0.0006, 0.7511, 0.3238], ["Si", 0.2523, 0.5031, 0.3241], ["Si", 0.5008, 0.2511, 0.3234], ["Si", 0.7487, 0.9992, 0.3234], ["Si", 0.4969, 0.7475, 0.3225], ["Si", 0.7509, 0.5012, 0.322], ["Si", 0.125, 0.125, 0.2823], ["Si", 0.375, 0.375, 0.2823], ["Si", 0.125, 0.625, 0.2823], ["Si", 0.375, 0.875, 0.2823], ["Si", 0.625, 0.125, 0.2823], ["Si", 0.875, 0.375, 0.2823], ["Si", 0.625, 0.625, 0.2823], ["Si", 0.875, 0.875, 0.2823], ["Si", 0.0, 0.0, 0.242], ["Si", 0.25, 0.25, 0.242], ["Si", 0.0, 0.5, 0.242], ["Si", 0.25, 0.75, 0.242], ["Si", 0.5, 0.0, 0.242], ["Si", 0.75, 0.25, 0.242], ["Si", 0.5, 0.5, 0.242], ["Si", 0.75, 0.75, 0.242], ["Si", 0.125, 0.375, 0.2017], ["Si", 0.375, 0.125, 0.2017], ["Si", 0.125, 0.875, 0.2017], ["Si", 0.375, 0.625, 0.2017], ["Si", 0.625, 0.375, 0.2017], ["Si", 0.875, 0.125, 0.2017], ["Si", 0.625, 0.875, 0.2017], ["Si", 0.875, 0.625, 0.2017], ["Si", 0.0, 0.25, 0.1613], ["Si", 0.25, 0.0, 0.1613], ["Si", 0.0, 0.75, 0.1613], ["Si", 0.25, 0.5, 0.1613], ["Si", 0.5, 0.25, 0.1613], ["Si", 0.75, 0.0, 0.1613], ["Si", 0.5, 0.75, 0.1613], ["Si", 0.75, 0.5, 0.1613], ["Si", 0.125, 0.125, 0.121], ["Si", 0.375, 0.375, 0.121], ["Si", 0.125, 0.625, 0.121], ["Si", 0.375, 0.875, 0.121], ["Si", 0.625, 0.125, 0.121], ["Si", 0.875, 0.375, 0.121], ["Si", 0.625, 0.625, 0.121], ["Si", 0.875, 0.875, 0.121], ["Si", 0.0001, 0.999, 0.0792], ["Si", 0.2504, 0.2493, 0.0799], ["Si", 0.0011, 0.4994, 0.0807], ["Si", 0.2515, 0.7481, 0.0815], ["Si", 0.501, 0.9973, 0.0815], ["Si", 0.7524, 0.2487, 0.0796], ["Si", 0.5007, 0.4997, 0.0794], ["Si", 0.7508, 0.7494, 0.079], ["Si", 0.1229, 0.3724, 0.0393], ["Si", 0.3754, 0.1196, 0.0412], ["Si", 0.1293, 0.871, 0.0407], ["Si", 0.3737, 0.6257, 0.0394], ["Si", 0.628, 0.3759, 0.0385], ["Si", 0.874, 0.1213, 0.0373], ["Si", 0.6187, 0.8712, 0.0393], ["Si", 0.8847, 0.6292, 0.039], ["Si", 0.979, 0.271, 0.9975], ["Si", 0.2658, 0.9808, 0.0004], ["Si", 0.0342, 0.7297, 0.9974], ["Si", 0.2314, 0.5144, 0.0003], ["Si", 0.52, 0.2214, 0.0018], ["Si", 0.7252, 0.0092, 0.9989], ["Si", 0.4711, 0.7735, 0.9974], ["Si", 0.7785, 0.4874, 0.0001], ["Ca", 0.8692, 0.365, 0.4865], ["O", 0.254, 0.0353, 0.5174], ["La", 0.245, 0.2266, 0.9215], ["O", 0.1399, 0.0731, 0.8815], ["O", 0.1531, 0.6393, 0.6752], ["O", 0.9406, 0.6057, 0.7749], ["La", 0.7546, 0.046, 0.4798], ["Ca", 0.9831, 0.6535, 0.6356], ["O", 0.9816, 0.8758, 0.6167], ["O", 0.7767, 0.9457, 0.9594], ["O", 0.0203, 0.2324, 0.9528], ["O", 0.6448, 0.8842, 0.68], ["O", 0.6612, 0.3705, 0.6099], ["O", 0.2288, 0.6004, 0.5369], ["O", 0.6342, 0.3693, 0.894], ["Ca", 0.2314, 0.9549, 0.7348], ["O", 0.804, 0.1332, 0.8946], ["O", 0.5519, 0.043, 0.4411], ["La", 0.2668, 0.4575, 0.4858], ["O", 0.2897, 0.4556, 0.9601], ["O", 0.8877, 0.5536, 0.8755], ["Ca", 0.688, 0.1901, 0.5767], ["O", 0.4245, 0.5585, 0.8878], ["O", 0.4663, 0.2713, 0.7892], ["O", 0.1795, 0.1747, 0.5997], ["O", 0.8728, 0.3753, 0.9863], ["O", 0.5293, 0.0615, 0.601], ["Ca", 0.5013, 0.4276, 0.6474], ["La", 0.1391, 0.8592, 0.853], ["Ca", 0.2856, 0.3127, 0.7573], ["O", 0.4651, 0.6301, 0.64], ["Ca", 0.2983, 0.7108, 0.7917], ["La", 0.0702, 0.1797, 0.8257], ["O", 0.2314, 0.1128, 0.7801], ["La", 0.9689, 0.014, 0.9319], ["Ca", 0.4559, 0.9448, 0.65], ["O", 0.7166, 0.2504, 0.4476], ["O", 0.1191, 0.1317, 0.414], ["Ca", 0.6622, 0.6836, 0.4914], ["O", 0.6233, 0.6266, 0.42], ["O", 0.7765, 0.272, 0.7298], ["O", 0.846, 0.1665, 0.6231], ["Ca", 0.1183, 0.1526, 0.4844], ["La", 0.4905, 0.4039, 0.8422], ["O", 0.959, 0.9823, 0.7089], ["O", 0.6814, 0.7554, 0.8713], ["O", 0.3822, 0.329, 0.6937], ["O", 0.3276, 0.8623, 0.5858], ["O", 0.6558, 0.4569, 0.7941], ["O", 0.2074, 0.7404, 0.448], ["O", 0.7363, 0.5428, 0.9575], ["Ca", 0.8289, 0.7132, 0.9182], ["O", 0.807, 0.5451, 0.514], ["O", 0.7811, 0.7027, 0.6062], ["O", 0.1721, 0.6509, 0.8492], ["O", 0.6252, 0.1201, 0.9855], ["La", 0.7403, 0.9553, 0.8527], ["O", 0.4102, 0.2255, 0.8746], ["Ca", 0.3782, 0.6596, 0.5812], ["La", 0.524, 0.9254, 0.5451], ["La", 0.5213, 0.4916, 0.9435], ["La", 0.3522, 0.167, 0.5603], ["O", 0.3893, 0.8142, 0.7375], ["O", 0.0268, 0.7645, 0.5197], ["La", 0.0364, 0.4973, 0.8256], ["O", 0.1323, 0.6192, 0.9832], ["O", 0.9904, 0.791, 0.9565], ["Ca", 0.7611, 0.5629, 0.7424], ["La", 0.0718, 0.5099, 0.7214], ["La", 0.8358, 0.9764, 0.6538], ["O", 0.9752, 0.9838, 0.449], ["O", 0.0275, 0.5387, 0.4472], ["O", 0.1975, 0.0429, 0.9633], ["O", 0.1235, 0.8412, 0.7834], ["O", 0.5525, 0.9942, 0.8796], ["O", 0.2723, 0.5366, 0.7548], ["O", 0.4667, 0.4572, 0.4458], ["O", 0.3515, 0.8593, 0.8404], ["O", 0.2743, 0.0233, 0.6721], ["O", 0.8586, 0.1821, 0.5242], ["Ca", 0.7504, 0.6227, 0.8274], ["O", 0.8831, 0.3751, 0.4156], ["Ca", 0.2217, 0.2256, 0.6636], ["La", 0.8265, 0.3627, 0.6607], ["O", 0.7313, 0.7599, 0.772], ["Ca", 0.22, 0.5487, 0.9034], ["Ca", 0.9741, 0.1839, 0.733], ["O", 0.4639, 0.2693, 0.96], ["Ca", 0.5862, 0.8827, 0.747], ["O", 0.0777, 0.348, 0.512], ["Ca", 0.5598, 0.3508, 0.7346], ["Ca", 0.6604, 0.6805, 0.6588], ["Ca", 0.7528, 0.523, 0.5764], ["Ca", 0.9863, 0.7527, 0.4543], ["O", 0.0813, 0.3366, 0.7748], ["O", 0.9439, 0.4643, 0.595], ["O", 0.9053, 0.0705, 0.7931], ["O", 0.2802, 0.2612, 0.4464], ["Ca", 0.1688, 0.9614, 0.6184], ["O", 0.3695, 0.8798, 0.9847], ["O", 0.7188, 0.8806, 0.5232], ["La", 0.7433, 0.2293, 0.7961], ["O", 0.8814, 0.5651, 0.6857], ["La", 0.2315, 0.8138, 0.5162], ["La", 0.9252, 0.8553, 0.7628], ["La", 0.4217, 0.0672, 0.8256], ["Ca", 0.4993, 0.242, 0.4682], ["Ca", 0.5903, 0.1627, 0.9139], ["O", 0.0411, 0.3133, 0.6864], ["O", 0.579, 0.1215, 0.5195], ["Ca", 0.0233, 0.55, 0.5356], ["O", 0.1476, 0.3663, 0.8772], ["O", 0.6326, 0.4909, 0.6931], ["Ca", 0.3439, 0.6439, 0.698], ["O", 0.3836, 0.3294, 0.522], ["O", 0.515, 0.7135, 0.956], ["O", 0.3791, 0.8813, 0.419], ["O", 0.4835, 0.7271, 0.5263], ["O", 0.6188, 0.0368, 0.7954], ["Ca", 0.4888, 0.7943, 0.8901], ["La", 0.8509, 0.355, 0.9023], ["Ca", 0.9974, 0.2599, 0.5758], ["O", 0.9333, 0.879, 0.8779], ["O", 0.7804, 0.7875, 0.4428], ["O", 0.8946, 0.3157, 0.8357], ["Ca", 0.8763, 0.8227, 0.5611]]}, "definitions": "The barrier for holes is the channel's valence edge less the insulator's, and that for electrons is the insulator's conduction edge less the channel's. By our own rule, the glass's valence edge passes over one filled level for every 20 anions, which in oxides usually puts it 0.2 to 0.7 eV under the highest, and with nitrogen can put it further. Its conduction edge passes over up to as many empty levels that are spread over fewer than ten atoms.", "run_times": ["r²SCAN and HSE06 on the channel's crystal in our DFT code (8 atoms): 26 s on 16 vCPUs (Intel Xeon).", "melt, quench and vibrations of the glass with PET-MAD, 6 runs (99 atoms): 1,885 to 1,964 s each on 4 vCPUs (AMD EPYC).", "r²SCAN relaxation of the glass in our DFT code, 6 runs (99 atoms): 185 to 927 s each on 16 vCPUs (AMD EPYC, Intel Xeon).", "levels of the glass in our DFT code, once with HSE06 and twice with dielectric-dependent PBE0, 6 runs (99 atoms): 221 to 698 s each on 16 vCPUs (AMD EPYC).", "melt and quench of the insulator on the channel with PET-MAD, 10 runs (214 atoms): 634 to 1,375 s each on 16 vCPUs (AMD EPYC, Intel Xeon).", "r²SCAN relaxation of the stack in our DFT code, 10 runs (214 atoms): 192 to 502 s each on 16 vCPUs (AMD EPYC, Intel Xeon)."]}